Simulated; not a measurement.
{"formula": "Ca3B2N4", "space_group": "Pnnm", "property": "point defect", "of": {"defect": "Be on B's site", "site": ["B", "8h", 0.238, 0.0043, 0.2553]}, "method": {"name": "HSE06 supercell at one k-point, with the atoms held where r²SCAN left them after a search in PBEsol, and corrected for its size", "program": "VASP 6.6.1, with our DFT code for the band gap and the permittivities, and pydefect 0.10.1 for the correction", "known_error": "Only two deep acceptors' levels were checked, which were 0.06 and 0.13 eV deeper than measured; it binds localised holes less deeply than our study in r²SCAN, by up to 2 eV in the widest gaps."}, "notes": ["Only the nearest neighbours are listed, so longer bonds may be left out.", "The remaining notes are on the crystal's structure and ground state.", "The gap in r²SCAN is typically 20 to 30% too narrow, by our tests."], "caution": "Some of these results are doubtful; see the notes after them.", "values": {"host_band_gap_eV": 3.57, "stable_charges": [0, -1], "further_charges_may_be_stable": true, "transition_levels": [{"charges": "0/-1", "above_valence_band_eV": 0.67, "below_conduction_band_eV": 2.9}]}, "structure": {"cell": {"a": 7.354, "b": 10.429, "c": 10.191}, "sites": [["Ca", "2a", 0, 0, 0], ["Ca", "2b", 0, 0, 0.5], ["Ca", "2c", 0, 0.5, 0], ["Ca", "4g", 0.2471, 0.2416, 0], ["Ca", "8h", 0.0096, 0.7394, 0.2536], ["B", "4g", 0.259, 0.7399, 0], ["B", "8h", 0.238, 0.0043, 0.2553], ["N", "4g", 0.0773, 0.7457, 0], ["N", "4g", 0.4392, 0.728, 0], ["N", "8h", 0.2067, 0.1031, 0.1762], ["N", "8h", 0.2337, 0.4082, 0.1602]], "relaxed_in": "r²SCAN", "starting_structure": "a calculated one from the Alexandria database"}, "ground_state": {"method": "r²SCAN", "program": "our DFT code", "energy_above_hull_meV_per_atom": 0, "magnetic_order": "none"}, "notes_on_the_results": {"notes": ["Charges from +1 to −1 were calculated, in a supercell of 108 atoms whose images lie 12.6 Å apart. There, at one mean-value k-point, away from Γ, VASP relaxed eight defect structures with PBEsol, and then, with r²SCAN, the best at each charge that the defect held. A relaxation stops, often at its first step in the second functional, once it is predicted to gain under 4 meV more in the first or 8 meV in the second, and that gain is counted. One that runs out of steps may have up to 50 meV left. The size correction (after Kumagai and Oba) uses a static permittivity of 13.5 to 14.4 by axis. Of two sites it is on the one that is lowest at a charge of −1, by 0.01 eV in PBEsol. Its other charges were started only there, and on another site its levels may differ.", "VASP then ran HSE06 on three of the defect's structures and on the perfect cell, with the atoms held. Those are the states that were stable in r²SCAN or might become so, and the hybrid hasn't tested any other charge. The valence-band top is the perfect cell's highest level, moved by r²SCAN's step from its k-point to the true top, and the gap of 3.6 eV is HSE06's by our DFT code.", "As the Fermi level rises through the gap, the defect's charge goes from 0 to −1. (0/−1) lies 0.67 eV above the valence-band top and 2.90 eV below the conduction-band bottom. No positive state was found to be stable in the gap (but no starting structure put a second hole into the first one's distortion).", "Counting from the valence-band top, the study from r²SCAN's energies, in the same gap, has (0/−1) at 1.00 eV. That study's energy at a charge of 0 isn't plain r²SCAN's, whose self-interaction tends to spread a carrier. The trapped hole's energy is taken from its orbital, as calculated in the same structure without that carrier.", "At a charge of −1, it has 2 N at 1.48 Å, where B had 2 N at 1.33 Å. At a charge of 0, with one unpaired electron and 60% of the atoms' spin on one N, it has 2 N at 1.48 Å, where B had 2 N at 1.33 Å.", "With self-interaction taken out, the study in r²SCAN traps a hole 1.00 eV from the valence-band top, at a charge of 0. Methods can differ by half an eV or more on such a carrier, even on one structure.", "HSE06 often makes so wide a gap too narrow, by a few tenths of an eV or, in the widest, by over 2 eV, so levels may lie further from one edge or both than is given, and one just inside the true gap may be missed.", "Another form of this crystal is 3 meV per atom lower, so this one may be unstable to a distortion that this supercell can't hold."]}, "run_times": {"this_property": ["Our DFT code, r²SCAN single point (54 atoms, 3×3×3 k-mesh): 15 s on 16 vCPUs (AMD EPYC).", "Our DFT code, HSE06 single point (54 atoms, 3×3×3 k-mesh): 4.8 min on 32 vCPUs (AMD EPYC).", "Our DFT code, r²SCAN single point with band energies (54 atoms, 36 k-points, bands at 4 k-points): 28 s on 16 vCPUs (AMD EPYC).", "Our DFT code, r²SCAN DFPT Γ-point phonons, permittivity and Born charges with their ground state (54 atoms, 24 k-points, further k-points of its own for the field's response): 4.8 min on 16 vCPUs (AMD EPYC).", "pydefect, finite-size charge corrections, 11 runs: 2 to 4 s each on 4 vCPUs (AMD EPYC), summing to 30 s.", "Its runs, timed or not, include those on the perfect crystal, and the semilocal search for the defect's structures."]}}